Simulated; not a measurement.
{"formula": "SrB6", "space_group": "Pm-3m", "property": "an insulator's quasiparticle gap, as photoemission measures it", "method": {"name": "G₀W₀, starting from the crystal as relaxed in HSE06", "program": "dft", "settings": {"start": "HSE06"}, "as_run": ["G₀W₀ from HSE06, by the DFT code, on the structure that HSE06 relaxed in the DFT code, with the screening's full dependence on frequency and without spin–orbit coupling or phonons."], "by_quantity": ["band gap, least direct gap: G₀W₀ from HSE06"], "in_general": "One step of many-body perturbation theory corrects a starting functional's band edges for screened exchange and correlation. Excitons, phonons and spin–orbit coupling, which usually lower absorption edges, are left out. Started from r²SCAN it averaged 0.1 eV above 24 simple solids' measured gaps, and started from HSE06 0.3, scattering by 0.2. From r²SCAN, shallow filled d levels left gaps too narrow, by 1.4 eV in CuCl and 0.5 in ZnO, probably partly because our basis is incomplete. The DFT code calculates the quasiparticle levels. Our own scripts extrapolate them in plane waves and k-points, interpolate the corrections onto the crystal's denser bands, and for heavy atoms may estimate spin–orbit coupling from its effect in r²SCAN."}, "notes": ["G₀W₀ from HSE06, by the DFT code, on the structure that HSE06 relaxed in the DFT code, with the screening's full dependence on frequency and without spin–orbit coupling or phonons."], "values": {"band_gap_by_G₀W₀_from_HSE06_in_eV": 0.86, "least_direct_gap_by_G₀W₀_from_HSE06_in_eV": 0.86, "excess_of_the_least_direct_gap_over_the_band_gap_by_G₀W₀_from_HSE06_in_eV": 0}, "structure": {"cell": {"a": 4.183}, "sites": [["Sr", "1a", 0, 0, 0], ["B", "6f", 0.2039, 0.5, 0.5]], "relaxed_in": "HSE06", "starting_structure": "a measured one from the Crystallography Open Database"}, "notes_on_the_results": {"notes": ["Band gap by G₀W₀: 0.86 eV, direct, at X.", "In HSE06, G₀W₀'s two edge states lie 0.44 eV apart. With bare exact exchange in place of HSE06's exchange and correlation they would lie 4.8 eV apart, so screening takes back 3.9 eV. The quasiparticles' weights Z are 0.80 at the top and 0.83 at the bottom.", "Convergence: 256 k-points, with the screening and the empty bands cut off at 100 eV, give an unconverged 0.68 eV. Extrapolating the mesh, from 128 and 256 points, changes that by 0.00 eV. Extrapolating the basis, by runs with harder PAW files and cutoffs of up to 400 eV on a coarser mesh, and by a remainder that is fitted to higher cutoffs in small cells, changes it by +0.19 eV. The numerical error is about ±0.05 eV, mostly from the basis."], "on_the_method": {"caveats": ["The numerical error is about ±0.05 eV, mostly from the basis."], "uncertainty_of_the_calculation": {"band gap": "0.05 eV"}}}, "run_times": {"this_calculation": ["G₀W₀@HSE06 quasiparticle energies with their ground state, 3 runs (7 atoms, 180 bands, 100 eV screening cutoff): from 6 s (2×2×2 k-mesh) to 25 s (256 k-points) on 4 vCPUs (AMD EPYC), summing to 46 s.", "G₀W₀@HSE06 quasiparticle energies with their ground state, 3 runs (7 atoms, 2×2×2 k-mesh): from 5 s (366 bands, 165 eV screening cutoff) to 14 s (1,344 bands, 400 eV screening cutoff) on 16 vCPUs (AMD EPYC), summing to 28 s.", "r²SCAN single point with band energies, 5 runs (7 atoms): from 3 s (500 k-points, bands at 6 k-points) to 9 s (500 k-points, bands at 79 k-points) on 4 vCPUs (AMD EPYC), summing to 26 s.", "r²SCAN single point, 2 runs (7 atoms): 3 s (128 k-points) and 3 s (1,372 k-points) on 4 vCPUs (AMD EPYC).", "Together these used 13 vCPU-minutes."]}}